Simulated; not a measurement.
{"formula": "Sc3Se4", "space_group": "R-3m", "property": "plasma frequency and Fermi velocity", "method": {"name": "r²SCAN+rVV10", "program": "The DFT code and BoltzTraP2 26.3.1", "known_error": "In our tests on 28 metals, its plasma frequencies missed the measured ones by 13% in the median and were mostly too high, most of all in the magnets Fe and FeSn, at 1.7 and 2.6 times the measured."}, "notes": ["BoltzTraP2 interpolated the bands from 338 irreducible k-points. The sums over the Fermi surface are at 300 K, without spin–orbit coupling. The plasma frequency is Drude's, unscreened. All electrons are taken to have one mean free path λ, which isn't calculated. Correlations that make electrons heavier are left out."], "structure": {"cell": {"a": 3.842, "c": 37.99}, "sites": [["Sc", "3a", 0, 0, 0], ["Sc", "6c", 0, 0, 0.2448], ["Se", "6c", 0, 0, 0.1242], ["Se", "6c", 0, 0, 0.3754]], "relaxed_in": "r²SCAN+rVV10", "starting_structure": "a calculated one from the Alexandria database"}, "values": {"plasma_frequency_eV": 2.45, "rms_fermi_velocity_1e5_m_per_s": 4.29, "resistivity_times_mean_free_path_1e-16_ohm_m2": 35.6, "lowest_plasma_frequency_eV": 0.71, "highest_plasma_frequency_eV": 2.96, "resistivity_times_mean_free_path_along_best_axis_1e-16_ohm_m2": 24.4, "resistivity_times_mean_free_path_along_worst_axis_1e-16_ohm_m2": 427}, "ground_state": {"method": "r²SCAN+rVV10", "program": "dft", "energy_above_hull_meV_per_atom": 105, "magnetic_order": "none"}, "notes_on_the_results": {"notes": ["The plasma frequency is 2.96 eV in the ab plane and 0.71 along c, with a root mean square of 2.45. On their own k-mesh, these sums have 0.29 states per eV and atom at the Fermi level.", "The resistivity times λ is 24.4 × 10⁻¹⁶ Ω m² in the ab plane and 427 along c, with a harmonic mean of 35.6.", "The remaining notes are on the crystal's structure and ground state.", "The crystal lies 105 meV per atom above another structure of this formula, one built by analogy with a form of Sc₃Se₂S₂, in space group C2/m."]}, "run_times": {"this_property": ["r²SCAN+rVV10 single point with band energies (7 atoms, 338 k-points, bands at 49 k-points): 11 s on 4 vCPUs (AMD EPYC).", "r²SCAN+rVV10 single point with band energies, 4 runs (7 atoms, 338 k-points): from 8 s (bands at 160 k-points) to 11 s (bands at 320 k-points) on 16 vCPUs (AMD EPYC), summing to 38 s.", "BoltzTraP2, band interpolation and Boltzmann transport, 3 runs (7 atoms, 3 bands): from 2 s (49 irreducible k-points) to 4 s (160 irreducible k-points) on 4 vCPUs (AMD EPYC), summing to 9 s.", "Together these used 11 vCPU-minutes."]}}